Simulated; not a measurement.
{"material": "amorphous Zn₇₈Sn₂₂ oxide", "family": "amorphous oxide semiconductors", "design": {"base": "Zn", "second": "Sn", "second_percent": 22, "third": null, "third_percent": 0, "fourth": null, "fourth_percent": 0}, "nominal_atomic_percent": {"O": 54.95, "Sn": 9.91, "Zn": 35.14}, "method": "One cell of this glass, which learned potentials quenched from the melt and DFT then relaxed. One cell's values scatter about the glass's. Springs kept the hot anions from pairing. So fast a quench leaves more disorder than a real glass has, and the composition may really crystallise or unmix. VASP then calculated the cells in r²SCAN+rVV10 at one k-point, without spin. A learned potential proposes how the ions follow a strain or a field, and directions in which it slides are pinned. That can leave one cell's modulus a fifth too high. The moduli are Voigt's averages, an upper bound. Neighbours are counted within 1.32 times the cation's usual distance to its three nearest anions, and their means are over the cations. The mean bond length averages each kind of bond's median. The formation energy is from the elements' crystals and molecules, with no correction. The electrons' responses are plain r²SCAN's. The spectrum is of independent electrons on a finer mesh, with the empty bands raised by HSE06's shift. Tauc's line is fitted where α is 30,000 to 200,000 per cm, and no gap is given where it ends well below the cells' lowest transitions. The index is at 633 nm, from ε∞ in a finite field, with that spectrum's dispersion.", "check_against_measurements": {"summary": "Against measurements on dense films and bulk glasses of oxides and oxynitrides, this method's mean error, and its root-mean-square error in a change, were: density 1% low and 5% (45 cases); Young's modulus 18% low and 21% (29 cases); index 1% high and 3% (34 cases); dielectric constant κ 3% low and 37% (76 cases); Tauc gap 13% low and 23% (31 cases, and 1 with no value). Over amorphous materials of all sorts, they were 1% high and 2% for 50 bond lengths, and 1% high and 13% for 53 coordination numbers. No formation energy or thermal conductivity was compared.", "properties": {"density": {"bar": "met", "least_change_taken_as_resolved": "12%"}, "Young's modulus": {"bar": "missed, with an error in a change of 21% (23% among films), against a bar of 11% and 64% for predicting no change", "least_change_taken_as_resolved": "26%"}, "refractive index": {"bar": "missed, with an error in a change of 4.1% among films, against a bar of 3.5% and 19% for predicting no change", "least_change_taken_as_resolved": "7%"}, "dielectric constant κ": {"bar": "missed, with an error in a change of 37% (45% among films), against a bar of 15% and 90% for predicting no change", "least_change_taken_as_resolved": "57%"}, "mean bond length": {"bar": "missed, with an error in a change of 2.7% among films, against a bar of 2% and 22% for predicting no change", "least_change_taken_as_resolved": "4%"}, "mean coordination number": {"bar": "missed, with an error in a change of 13% (15% among films), against a bar of 10% and 69% for predicting no change", "least_change_taken_as_resolved": "17%"}}}, "atoms_in_the_cell": {"O": 56, "Sn": 10, "Zn": 36}, "density_g_per_cm3": 6.047, "youngs_modulus_gpa": 92.508, "mean_coordination": 4.652, "mean_bond_length_angstrom": 2.014, "formation_energy_ev_per_atom": -1.63, "bulk_modulus_gpa": 99.209, "shear_modulus_gpa": 34.4, "failures": [], "structure_from_the_learned_potential": {"cubic_cell_side_angstrom": 10.708, "positions_angstrom": {"O": [[5.059, 1.885, 4.134], [10.173, 10.235, 0.133], [6.816, 6.472, 2.465], [4.422, 10.599, 6.41], [2.249, 0.907, 0.307], [7.393, 9.09, 1.514], [5.005, 0.919, 1.602], [0.987, 4.827, 1.19], [9.542, 7.099, 0.912], [4.806, 5.789, 7.623], [7.205, 0.413, 9.271], [1.555, 8.404, 0.605], [8.211, 1.227, 1.127], [5.703, 4.684, 4.392], [8.827, 8.178, 4.058], [2.825, 3.441, 2.458], [9.908, 5.113, 9.117], [8.945, 8.559, 6.708], [0.905, 3.696, 4.625], [8.595, 4.301, 1.442], [3.901, 6.814, 2.186], [3.109, 8.233, 5.13], [7.098, 3.48, 9.327], [1.132, 6.865, 3.261], [6.103, 8.726, 7.582], [2.463, 3.429, 9.717], [7.86, 2.608, 3.656], [6.281, 6.331, 10.339], [2.486, 0.771, 4.63], [9.095, 3.126, 6.651], [10.328, 6.229, 6.09], [9.567, 0.27, 8.096], [3.183, 6.498, 10.141], [4.444, 1.03, 8.97], [7.371, 0.039, 6.012], [5.997, 3.715, 1.805], [0.493, 1.74, 2.206], [0.697, 9.176, 5.762], [3.087, 8.547, 7.741], [10.483, 9.719, 2.789], [6.322, 7.439, 5.065], [0.976, 3.016, 7.367], [9.903, 1.015, 5.121], [8.002, 8.483, 9.464], [0.426, 8.033, 8.776], [8.617, 5.322, 4.438], [3.664, 3.066, 6.96], [7.504, 5.789, 7.16], [10.531, 2.553, 10.493], [4.77, 9.171, 10.329], [5.354, 9.559, 3.767], [2.746, 9.873, 2.482], [2.04, 5.673, 7.533], [1.617, 0.365, 7.551], [6.405, 2.676, 6.658], [3.051, 5.525, 5.07]], "Sn": [[7.942, 1.891, 5.519], [1.113, 10.271, 1.33], [7.857, 9.798, 7.85], [8.271, 6.956, 5.647], [1.703, 2.833, 0.858], [2.526, 10.038, 6.083], [3.492, 6.888, 6.601], [7.38, 4.599, 3.079], [4.139, 0.337, 3.306], [2.18, 4.075, 6.182]], "Zn": [[9.95, 4.369, 5.428], [5.931, 4.621, 6.389], [1.679, 4.906, 3.181], [3.407, 4.996, 8.998], [0.804, 7.37, 5.087], [6.553, 6.982, 8.496], [4.097, 0.311, 0.063], [0.472, 3.661, 9.07], [6.128, 1.986, 8.704], [2.064, 6.499, 1.045], [5.157, 6.438, 3.646], [6.682, 4.455, 0.151], [10.144, 7.708, 2.624], [5.825, 9.364, 5.641], [0.1, 6.366, 7.949], [8.901, 10.249, 1.748], [4.71, 7.31, 0.409], [0.819, 1.675, 4.098], [9.933, 5.266, 0.401], [2.748, 1.842, 8.383], [9.192, 1.035, 9.964], [10.591, 1.499, 6.959], [6.656, 9.731, 10.573], [6.633, 1.823, 2.022], [7.599, 7.213, 0.781], [4.636, 9.802, 8.359], [4.758, 1.773, 6.032], [9.494, 2.579, 1.609], [4.557, 3.529, 3.191], [6.91, 8.421, 3.267], [0.136, 9.54, 7.674], [9.866, 8.399, 10.195], [8.356, 4.265, 8.142], [9.72, 9.785, 4.818], [2.845, 8.086, 3.149], [2.26, 8.128, 9.502]]}}, "structure_relaxed_by_dft": {"cubic_cell_side_angstrom": 10.68, "positions_angstrom": {"O": [[5.104, 1.858, 4.117], [10.135, 10.207, 0.12], [6.757, 6.449, 2.471], [4.412, 10.567, 6.379], [2.223, 0.903, 0.294], [7.343, 9.064, 1.511], [4.982, 0.892, 1.588], [0.983, 4.811, 1.19], [9.514, 7.079, 0.922], [4.829, 5.763, 7.629], [7.167, 0.4, 9.242], [1.566, 8.396, 0.607], [8.185, 1.214, 1.109], [5.717, 4.623, 4.393], [8.74, 8.162, 4.042], [2.816, 3.405, 2.457], [9.896, 5.128, 9.087], [8.922, 8.526, 6.691], [0.93, 3.704, 4.608], [8.56, 4.298, 1.429], [3.86, 6.772, 2.187], [3.028, 8.195, 5.119], [7.103, 3.457, 9.302], [1.116, 6.846, 3.269], [6.083, 8.699, 7.562], [2.48, 3.425, 9.701], [7.876, 2.595, 3.614], [6.263, 6.307, 10.317], [2.489, 0.816, 4.648], [9.085, 3.112, 6.627], [10.303, 6.229, 6.058], [9.524, 0.297, 8.063], [3.166, 6.474, 10.112], [4.432, 1.031, 8.943], [7.356, 0.018, 5.971], [5.969, 3.696, 1.79], [0.485, 1.725, 2.195], [0.676, 9.193, 5.77], [3.103, 8.534, 7.713], [10.436, 9.682, 2.789], [6.234, 7.375, 5.095], [1.004, 3.035, 7.334], [9.873, 1.016, 5.102], [7.976, 8.446, 9.434], [0.445, 8.027, 8.761], [8.605, 5.31, 4.409], [3.695, 3.087, 6.949], [7.5, 5.758, 7.14], [10.502, 2.567, 10.453], [4.733, 9.131, 10.306], [5.275, 9.494, 3.757], [2.692, 9.881, 2.515], [2.062, 5.698, 7.457], [1.618, 0.383, 7.559], [6.411, 2.64, 6.649], [3.148, 5.505, 5.023]], "Sn": [[7.929, 1.88, 5.482], [1.085, 10.253, 1.329], [7.837, 9.769, 7.824], [8.234, 6.93, 5.625], [1.689, 2.826, 0.854], [2.51, 10.023, 6.077], [3.563, 6.884, 6.574], [7.353, 4.583, 3.066], [4.119, 0.347, 3.3], [2.215, 4.087, 6.144]], "Zn": [[9.945, 4.369, 5.41], [5.932, 4.58, 6.392], [1.693, 4.912, 3.167], [3.436, 4.978, 8.974], [0.85, 7.381, 5.109], [6.56, 6.954, 8.482], [4.059, 0.301, 0.052], [0.499, 3.684, 9.037], [6.116, 1.98, 8.664], [2.037, 6.487, 1.038], [5.079, 6.365, 3.671], [6.671, 4.442, 0.144], [10.092, 7.669, 2.648], [5.807, 9.325, 5.625], [0.122, 6.374, 7.911], [8.859, 10.206, 1.745], [4.693, 7.267, 0.42], [0.811, 1.678, 4.088], [9.903, 5.249, 0.395], [2.741, 1.862, 8.369], [9.16, 1.054, 9.935], [10.573, 1.522, 6.935], [6.615, 9.705, 10.544], [6.605, 1.81, 1.987], [7.575, 7.188, 0.795], [4.633, 9.788, 8.338], [4.753, 1.765, 6.016], [9.448, 2.573, 1.634], [4.548, 3.502, 3.181], [6.823, 8.375, 3.251], [0.144, 9.555, 7.695], [9.838, 8.366, 10.167], [8.368, 4.246, 8.122], [9.663, 9.753, 4.818], [2.829, 8.081, 3.125], [2.287, 8.121, 9.476]]}}, "run_times": ["melt and quench on the learned potential PET-MAD-S 1.6, 6 runs (100 to 102 atoms): 8,279 to 12,501 s each on 4 vCPUs (AMD EPYC).", "r²SCAN+rVV10 relaxation in VASP, 6 runs (100 to 102 atoms): 632 to 4,147 s each on 16 vCPUs (AMD EPYC, Intel Xeon).", "r²SCAN response to a field in VASP, 4 runs (100 to 102 atoms): 1,354 to 3,556 s each on 16 vCPUs (AMD EPYC, Intel Xeon).", "r²SCAN+rVV10 force constants in VASP, 4 runs (100 to 102 atoms): 1,461 to 2,311 s each on 16 vCPUs (AMD EPYC, Intel Xeon).", "r²SCAN+rVV10 elastic constants in VASP, 6 runs (100 to 102 atoms): 2,162 to 3,303 s each on 16 vCPUs (AMD EPYC, Intel Xeon).", "HSE06 levels in VASP, 4 runs (100 to 102 atoms): 221 to 379 s each on 16 vCPUs (AMD EPYC, Intel Xeon).", "r²SCAN optical spectrum in VASP, 4 runs (100 to 102 atoms): 1,454 to 2,929 s each on 16 vCPUs (AMD EPYC, Intel Xeon)."]}